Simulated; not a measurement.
{"formula": "SrLaAsSe", "space_group": "R3m", "property": "point defect", "of": {"defect": "F on Se's site"}, "method": {"name": "HSE06 supercell at one k-point, with the atoms held where r²SCAN+rVV10 left them after a search in PBEsol, and corrected for its size", "program": "VASP 6.6.1, with our DFT code for the band gap and the permittivities, and pydefect 0.10.1 for the correction"}, "notes": ["Charges from +1 to −1 were calculated, in a supercell of 48 atoms whose images lie 11.7 Å apart. There, at one mean-value k-point, away from Γ, VASP relaxed eleven defect structures with PBEsol, and then, with r²SCAN+rVV10, the best at each charge that the defect held. A relaxation stops, often at its first step in the second functional, once it is predicted to gain under 4 meV more in the first or 8 meV in the second, and that gain is counted. One that runs out of steps may have up to 50 meV left. The size correction (after Kumagai and Oba) uses a static permittivity of 14.8 to 19.6 by axis.", "Only the nearest neighbours are listed, so longer bonds may be left out.", "A shallow level's depth isn't the hybrid's own, since the model takes its mass and permittivity from the study in r²SCAN.", "The remaining notes are on the crystal's structure and ground state.", "The gap in r²SCAN+rVV10 is typically 20 to 30% too narrow, by our tests."], "caution": "Some of these results are doubtful; see the notes after them.", "structure": {"cell": {"a": 4.402, "c": 21.583}, "sites": [["Sr", "3a", 0, 0, 0], ["La", "3a", 0, 0, 0.4933], ["As", "3a", 0, 0, 0.753], ["Se", "3a", 0, 0, 0.2456]], "relaxed_in": "r²SCAN+rVV10", "starting_structure": "a calculated one from the Alexandria database"}, "values": {"host_band_gap_eV": 1.36, "stable_charges": [1, 0], "transition_levels": [{"charges": "+1/0", "above_valence_band_eV": 1.35, "below_conduction_band_eV": 0.02, "kind": "shallow donor"}]}, "ground_state": {"method": "r²SCAN+rVV10", "program": "our DFT code", "energy_above_hull_meV_per_atom": 65, "magnetic_order": "none"}, "notes_on_the_results": {"notes": ["VASP then ran HSE06 on two of the defect's structures and on the perfect cell, with the atoms held. Those are the states that were stable in r²SCAN or might become so, and the hybrid hasn't tested any other charge. The valence-band top is the perfect cell's highest level, moved by r²SCAN's step from its k-point to the true top, and the gap of 1.4 eV is HSE06's by our DFT code.", "As the Fermi level rises through the gap, the defect's charge goes from +1 to 0. (+1/0) is shallow: no deeper state of its electron was found, and a hydrogen-like model with a calculated band mass of 0.36 free-electron masses binds it by roughly 0.016 eV. No negative state was found to be stable in the gap.", "Counting from the valence-band top, the study from r²SCAN+rVV10's energies, in the same gap, has (+1/0) shallow, about 0.016 eV from the conduction-band bottom by a hydrogen-like model.", "At a charge of +1, it has 1 La at 2.50 Å and 2 Sr at 2.64 Å, where Se had 3 La at 3.14 Å and 3 Sr at 3.17 Å (of which 1 Sr is now 4.00 Å away and 2 La are now 3.91 Å away), and lies 1.0 Å off the site.", "In HSE06 some of the charge is in a band at a charge of 0, so that state is left out.", "Much of the conduction-band bottom lies on La, whose 4f levels r²SCAN+rVV10 misplaces, so the defect's levels are less sure than usual. At a charge of −1 the extra electrons spread widely from each of the search's usual starting structures that settled in PBEsol, whose conduction band lies too low. So four distorted starting structures were relaxed again at a k-point where that band lies 0.27 eV higher. None gave a settled structure with those electrons localised in the gap. A DX centre isn't ruled out.", "These further numbers aren't settled. A state at a charge of 0 isn't counted, since some of the charge is in a band. If it is counted, then by HSE06's own states, at +1 and 0, (+1/0) lies 0.33 eV inside the conduction band. The energy of so spread an electron depends on the cell. At its one k-point, the perfect crystal's lowest empty level lies 0.52 eV above the conduction-band bottom, and the electron gains up to 0.09 eV by exchange with itself."], "on_the_method": {"known_error": "Twenty donors' levels were 0.13 eV from measured ones on average, but the eight deeper than 0.1 eV were 0.3 off and the worst 1.2."}}, "run_times": {"this_property": ["Our DFT code, r²SCAN single point, 2 runs (4 atoms): 5 s (108 k-points) and 9 s (338 k-points) on 4 vCPUs (AMD EPYC).", "Our DFT code, r²SCAN single point with band energies, 3 runs (4 atoms): from 5 s (108 k-points, bands at 8 k-points) to 11 s (108 k-points, bands at 69 k-points) on 4 vCPUs (AMD EPYC), summing to 24 s.", "Our DFT code, HSE06 single point (4 atoms, 108 k-points): 16 s on 16 vCPUs (AMD EPYC).", "Our DFT code, r²SCAN DFPT Γ-point phonons, permittivity and Born charges with their ground state (4 atoms, 196 k-points, further k-points of its own for the field's response): 23 s on 16 vCPUs (AMD EPYC).", "pydefect, finite-size charge corrections, 10 runs: 2 to 4 s each on 4 vCPUs, summing to 29 s.", "Its runs, timed or not, include those on the perfect crystal, and the semilocal search for the defect's structures."]}}